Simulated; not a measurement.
{"title": "On amorphous Al₂O₃ with 7.2 F per nm², one Al atom takes 1 C₂H₅ in exchange for the surface's halide", "sort": "ligand exchange", "process": "A model of a step in thermal atomic layer etching. Materials and reagents are varied systematically, so this pair needn't be a known or workable etch.", "surface": "amorphous Al₂O₃ with 7.2 F per nm². The reacting atom is one of the top Al atoms, chosen for its bonds to F. It starts with 2 O and 2 F as neighbours, of which 1 F is terminal.", "notation": "Each energy is that of its equation's right side less the left, so it's negative where energy is released. What isn't in square brackets is a gas.", "series": [{"series": "On fluorides and fluorinated surfaces, a metal atom takes 1 C₂H₅ in exchange for the surface's halide", "what_changes": "the surface", "here": "amorphous Al₂O₃ with 7.2 F per nm²"}, {"series": "On surfaces of Al₂O₃ that end in a halide, a metal atom takes 1 C₂H₅ in exchange for the surface's halide", "what_changes": "the face or the site", "here": "amorphous Al₂O₃ with 7.2 F per nm²"}, {"series": "On amorphous Al₂O₃ with 7.2 F per nm², one Al atom takes 1 of an anionic ligand in exchange for the surface's halide", "what_changes": "the ligand", "here": "C₂H₅"}, {"series": "On amorphous Al₂O₃ with 7.2 F per nm², one Al atom takes one C₂H₅ after another", "what_changes": "their number", "here": 1}], "method": {"slab": "The slab was cut from a glass that the learned potential PET-MAD-S 1.6 quenched from the melt, and that r²SCAN+rVV10 relaxed to zero stress. Its lower part is held, and carries three split water molecules. That potential placed the water, and annealed the slab, and r²SCAN+rVV10 then chose among several forms. The top's F atoms took the places of the hydroxyls from four split water molecules. A search with that potential then led to a lower form of its top, which DFT confirmed and relaxed. For this record DFT relaxed all but the 52 held atoms of the slab's 103 (Al₃₆H₆O₅₃F₈), in a periodic cell of 10.36 by 10.70 Å at 90° (1.11 nm²) that is 30 Å high.", "dft": "Plane-wave PAW DFT in our DFT code, with a cutoff of 570 eV (around which the plane waves fade out), the Γ point alone, Gaussian smearing of 0.02 eV and a dipole correction. Each gas is one molecule in a box, at the same cutoff. Structures were converged on r²SCAN+rVV10's own forces, to 0.03 eV/Å unless a doubt says otherwise, by our optimiser, in which a learned potential only chooses the next point. Each energy is then a single point with a search for lower electronic states, magnetic ones included. The values in HSE06-D3(BJ), rev-vdW-DF2, RPBE and ωB97M-V are such single points on r²SCAN+rVV10's structures, and not those methods' own minima or saddles. RPBE has no dispersion term, so can put a state that dispersion binds, as it does a large adsorbed molecule, far too high.", "search": "Each changed surface was searched with the potential PET-MAD-S 1.6, learned from r²SCAN without spin, with D3(BJ) added, in 144 to 576 relaxations from random starts, short hot dynamics, ligands placed anew and hops of anions. Only forms in which every ligand is whole and bonded to the reacting atom, and no other metal atom has moved by over 1.6 Å, were counted. Those counts include a deeper search, from new starts and with more moves of anions, for the surface without its Al atom and 3 F. More starts were then made from these states' forms and their relatives' (with other ligands, or more or fewer, on this slab or a like one), and most were first relaxed and ranked with a second learned potential. Such a start led DFT to the given form of [the surface with 1 C₂H₅ on its Al atom and 1 F fewer]. This record's counts and times leave out that ranking, and the starts that weren't kept. Molecules' shapes and spins were searched with the learned potential OrbMol-v2. DFT relaxed the lowest one or few of each, and its own lowest is given. A lower form may exist."}, "known_errors": ["This sort missed our check against the temperatures at which chlorosilanes and TiCl₄ begin to etch fluoride powders, which tests only an order. Over 17 cases, the energy of an atom's whole removal from one flat face in r²SCAN+rVV10 put 28 of 38 like pairs (74%) in the measured order, where the mark was 75% and chance gives 50%. Those cases rest on seven slabs, and no other ligand or sort of surface was tested.", "A search with twice the effort and another seed led DFT to a form of one of the changed surfaces over 0.1 eV lower in 11 of 46 repeated cases (by up to 1.33 eV). Those repeats were made without any deeper search. On halides, slabs with 1.5 to 2.1 times the atoms changed 12 cases' energies by 0.076 eV on average (2.1% of their mean size), and by at most 0.22. VASP, on the same structures and where it found the same total moments, changed 26 cases' energies by 0.035 eV on average (1.3% of their mean size), and by at most 0.18. A finer k-mesh changed 24 cases' energies by 0.007 eV on average (0.2% of their mean size), and by at most 0.08.", "With two or more ligands on the atom, one search alone can miss a far lower form. ", "Molecules and crystals passed our check of the changes between like cases, against measured or tabulated enthalpies, which include the vibrations that these energies lack. r²SCAN+rVV10's mean errors, with their shares of the enthalpies' mean size, were 0.17 eV (5%) for 19 sublimations of halides, 0.10 eV (9%) for 13 gaseous dimers and adducts, 0.31 eV (33%) for 9 gas reactions that each exchange two to four F for Cl (half of it from InF₃ alone) and 0.33 eV (35%) for 4 reactions that form gaseous acetylacetonates. In the first two groups its values mostly lie above the enthalpies. On r²SCAN+rVV10's structures the four shares were 4, 8, 50 and 52% in HSE06-D3(BJ); 11, 10, 39 and 46% in rev-vdW-DF2; 43, 42, 41 and 53% in RPBE; 4, 5, 35 and 24% in ωB97M-V.", "Energies are electronic ones, extrapolated to no smearing, with no zero-point, thermal or entropy terms and no spin–orbit coupling. They hold for this slab and coverage, and the slab's size wasn't varied for this case.", "These are differences between minima. No barrier was calculated, nor any decomposition of the ligands, and each gas is the one written molecule, though some would condense or form larger ones."], "doubts": ["This is one patch of 1.1 nm² of one glass, whose sites differ from each other and from other patches'."], "values": [{"quantity": "energy to take up the last ligand from its acid", "definition": "[the starting surface] + C₂H₆ → [the surface with 1 C₂H₅ on its Al atom and 1 F fewer] + HF", "eV": {"r²SCAN+rVV10": 1.86, "HSE06-D3(BJ)": 1.71, "rev-vdW-DF2": 1.57, "RPBE": 1.54, "ωB97M-V": 1.65}, "agreement": "The 4 methods with dispersion agree on the sign, and span 0.29 eV, or 16% of r²SCAN+rVV10's value. RPBE, without dispersion, has the same sign as r²SCAN+rVV10."}, {"quantity": "energy for the atom to leave with its ligands", "definition": "[the surface with 1 C₂H₅ on its Al atom and 1 F fewer] → [the surface without its Al atom and 3 F] + AlF₂(C₂H₅)", "eV": {"r²SCAN+rVV10": 3.34, "HSE06-D3(BJ)": 3.23, "rev-vdW-DF2": 2.95, "RPBE": 1.95, "ωB97M-V": 3.31}, "agreement": "The 4 methods with dispersion agree on the sign, and span 0.39 eV, or 12% of r²SCAN+rVV10's value. RPBE, without dispersion, has the same sign as r²SCAN+rVV10."}, {"quantity": "energy for the atom to leave as its plain halide", "definition": "[the starting surface] → [the surface without its Al atom and 3 F] + AlF₃", "eV": {"r²SCAN+rVV10": 3.32, "HSE06-D3(BJ)": 3.21, "rev-vdW-DF2": 2.76, "RPBE": 1.75, "ωB97M-V": 3.16}, "agreement": "The 4 methods with dispersion agree on the sign, and span 0.56 eV, or 17% of r²SCAN+rVV10's value. RPBE, without dispersion, has the same sign as r²SCAN+rVV10."}, {"quantity": "energy of the whole removal from this site", "definition": "[the starting surface] + C₂H₆ → [the surface without its Al atom and 3 F] + AlF₂(C₂H₅) + HF", "eV": {"r²SCAN+rVV10": 5.19, "HSE06-D3(BJ)": 4.94, "rev-vdW-DF2": 4.52, "RPBE": 3.5, "ωB97M-V": 4.95}, "agreement": "The 4 methods with dispersion agree on the sign, and span 0.67 eV, or 13% of r²SCAN+rVV10's value. RPBE, without dispersion, has the same sign as r²SCAN+rVV10."}, {"quantity": "dimerisation energy of the product", "definition": "2 AlF₂(C₂H₅) → (AlF₂(C₂H₅))₂", "eV": {"r²SCAN+rVV10": -2.17, "HSE06-D3(BJ)": -2.0, "rev-vdW-DF2": -1.84, "RPBE": -1.44, "ωB97M-V": -2.04}, "agreement": "The 4 methods with dispersion agree on the sign, and span 0.33 eV, or 15% of r²SCAN+rVV10's value. RPBE, without dispersion, has the same sign as r²SCAN+rVV10."}, {"quantity": "energy to take up the last ligand from another reagent", "definition": "[the starting surface] + Zn(C₂H₅)₂ → [the surface with 1 C₂H₅ on its Al atom and 1 F fewer] + ZnF(C₂H₅)", "eV": {"r²SCAN+rVV10": 0.54, "HSE06-D3(BJ)": 0.49, "rev-vdW-DF2": 0.31, "RPBE": 0.26, "ωB97M-V": 0.38}, "agreement": "The 4 methods with dispersion agree on the sign, and span 0.23 eV, or 43% of r²SCAN+rVV10's value. RPBE, without dispersion, has the same sign as r²SCAN+rVV10."}, {"quantity": "energy of the whole removal from this site by that reagent", "definition": "[the starting surface] + Zn(C₂H₅)₂ → [the surface without its Al atom and 3 F] + AlF₂(C₂H₅) + ZnF(C₂H₅)", "eV": {"r²SCAN+rVV10": 3.87, "HSE06-D3(BJ)": 3.73, "rev-vdW-DF2": 3.25, "RPBE": 2.22, "ωB97M-V": 3.69}, "agreement": "The 4 methods with dispersion agree on the sign, and span 0.62 eV, or 16% of r²SCAN+rVV10's value. RPBE, without dispersion, has the same sign as r²SCAN+rVV10."}], "notes": ["With 1 C₂H₅, the Al atom has moved 2.9 Å from its site."], "states": {"about": "All of these are r²SCAN+rVV10's, unless a key names another method. An atom's number is its place in the cell, and a bonded neighbour is any atom within about 1.3 times the sum of the covalent radii. A slab's gap and edges are those of the whole thin slab at its k-points, surface states and underside included, so they aren't the material's own. Where a molecule has no bound empty level, its LUMO is a state of its box. The dipole is the whole cell's, and is positive where its positive end is on top. Numbers differ from state to state. Positions are those of the reacting atom, its ligands and their bonded neighbours, or of the atoms around a vacancy, with the vacuum along +z.", "each": [{"state": "the starting surface", "formula": "Al₃₆H₆O₅₃F₈", "bonded_neighbours_Å": {"Al84": "F101 1.64, F100 1.75, O86 1.78, O87 1.80"}, "bonds_that_tie_it_to_the_surface_Å": {"Al84": [1.75, 1.78, 1.8]}, "bader_charges_e": {"Al84": 2.6}, "gap_eV": {"r²SCAN+rVV10": 4.63, "HSE06-D3(BJ)": 5.66}, "band_edges_from_the_vacuum_eV": {"r²SCAN+rVV10": {"highest_filled": -8.27, "lowest_empty": -3.63}, "HSE06-D3(BJ)": {"highest_filled": -9.13, "lowest_empty": -3.47}}, "dipole_e_Å": -1.2, "positions_Å": "Al84 7.92 0.13 15.73; O86 7.71 1.89 15.75; O87 6.61 -0.63 14.77; F100 9.49 0.29 14.96; F101 8.12 -0.68 17.14"}, {"state": "the surface with 1 C₂H₅ on its Al atom and 1 F fewer", "formula": "Al₃₆C₂H₁₁O₅₃F₇", "other_starts_relaxed_by_dft_lie_higher_by_eV": [0.11, 0.12, 0.15, 0.23], "bonded_neighbours_Å": {"Al84": "F102 1.77, O87 1.80, O78 1.85, C103 1.92"}, "bonds_that_tie_it_to_the_surface_Å": {"Al84": [1.77, 1.8, 1.85]}, "ligands'_bonds_to_metal_atoms_Å": ["C₂H₅: C103–Al84 1.92"], "rise_from_its_starting_place_Å": 0.43, "bader_charges_e": {"Al84": 2.5, "C103": -0.75, "sum over the ligands": -0.71}, "gap_eV": {"r²SCAN+rVV10": 3.95, "HSE06-D3(BJ)": 4.81}, "band_edges_from_the_vacuum_eV": {"r²SCAN+rVV10": {"highest_filled": -7.53, "lowest_empty": -3.57}, "HSE06-D3(BJ)": {"highest_filled": -8.2, "lowest_empty": -3.39}}, "dipole_e_Å": -1.14, "positions_Å": "O78 6.30 -3.29 14.97; Al84 5.89 -1.93 16.16; O87 6.37 -0.88 14.78; F102 4.13 -2.10 16.13; C103 6.59 -1.59 17.91; C104 8.11 -1.38 17.97; H105 6.08 -0.70 18.29; H106 6.29 -2.41 18.58; H107 8.43 -1.10 18.97; H108 8.65 -2.30 17.71; H109 8.45 -0.60 17.29"}, {"state": "C₂H₆", "formula": "C₂H₆", "bonded_neighbours_Å": {"H1": "C2 1.09"}, "bader_charges_e": {"H1": -0.02, "C2": 0.06}}, {"state": "HF", "formula": "HF", "bonded_neighbours_Å": {"H1": "F2 0.92"}, "bader_charges_e": {"H1": 0.72, "F2": -0.72}}, {"state": "the surface without its Al atom and 3 F", "formula": "Al₃₅H₆O₅₃F₅", "other_starts_relaxed_by_dft_lie_higher_by_eV": [0.28, 0.71], "bonded_neighbours_Å": {"O84": "Al82 1.69, Al75 1.70", "Al82": "O74 1.68, O84 1.69, O53 1.78, O85 1.92", "Al72": "O74 1.68, O78 1.76, O70 1.80, O59 1.88", "O85": "Al60 1.76, Al51 1.79, Al82 1.92", "Al63": "O77 1.72, O52 1.79, O66 1.80, O48 1.81", "Al60": "O67 1.76, O85 1.76, O47 1.77, O48 1.79", "Al62": "O80 1.75, O67 1.79, O53 1.79, O69 1.83", "Al51": "O85 1.79, O38 1.80, O64 1.82, O59 1.85"}, "gap_eV": {"r²SCAN+rVV10": 4.07, "HSE06-D3(BJ)": 5.1}, "dipole_e_Å": -1.22, "positions_Å": "Al51 5.98 -0.50 11.75; Al60 8.16 1.92 12.06; Al62 6.11 3.45 13.72; Al63 11.06 1.40 13.57; Al72 7.09 -2.19 13.90; Al82 6.81 0.66 14.44; O84 8.17 1.27 15.23; O85 7.17 0.56 12.56"}, {"state": "AlF₂(C₂H₅)", "formula": "AlC₂H₅F₂", "bonded_neighbours_Å": {"Al1": "F3 1.64, F2 1.64, C4 1.93"}, "bader_charges_e": {"Al1": 2.48, "F2": -0.88, "F3": -0.89, "C4": -0.73}, "homo_lumo_gap_eV": {"r²SCAN+rVV10": 6.34, "HSE06-D3(BJ)": 6.93}, "positions_Å": "Al1 7.35 7.19 7.50; F2 8.17 7.42 6.09; F3 6.20 6.01 7.50; C4 7.72 8.26 9.07; C5 8.85 9.29 8.90; H6 7.95 7.57 9.89; H7 6.79 8.75 9.37; H8 8.62 10.00 8.11; H9 9.79 8.82 8.64; H10 9.01 9.86 9.82"}, {"state": "AlF₃", "formula": "AlF₃", "bonded_neighbours_Å": {"Al1": "F4 1.63, F3 1.63, F2 1.63"}, "bader_charges_e": {"Al1": 2.6, "F4": -0.87}}, {"state": "(AlF₂(C₂H₅))₂", "formula": "Al₂C₄H₁₀F₄", "other_starts_relaxed_by_dft_lie_higher_by_eV": [0.05], "bonded_neighbours_Å": {"Al1": "F3 1.65, F12 1.81, F2 1.81, C4 1.93", "Al11": "F13 1.65, F2 1.81, F12 1.81, C14 1.93"}, "bader_charges_e": {"Al1": 2.52, "Al11": 2.52, "F13": -0.88, "C14": -0.72}}, {"state": "Zn(C₂H₅)₂", "formula": "ZnC₄H₁₀", "bonded_neighbours_Å": {"Zn1": "C2 1.93, C9 1.93"}, "bader_charges_e": {"Zn1": 0.78, "C9": -0.31}}, {"state": "ZnF(C₂H₅)", "formula": "ZnC₂H₅F", "bonded_neighbours_Å": {"Zn1": "F2 1.74, C3 1.90"}, "bader_charges_e": {"Zn1": 0.99, "F2": -0.72, "C3": -0.27}}]}, "run_times": ["r²SCAN+rVV10 relaxation in our DFT code, with the learned potential PET-MAD choosing the steps, 12 runs (99 to 109 atoms): 34 to 151 s each on 16 vCPUs (AMD EPYC, AMD EPYC 9755, Intel Xeon, Intel Xeon 6975P-C).", "r²SCAN+rVV10 single point in our DFT code, with a search for lower electronic states, 12 runs (99 to 109 atoms): 38 to 191 s each on 16 vCPUs (AMD EPYC, AMD EPYC 9755, Intel Xeon).", "search for low forms with the learned potential PET-MAD and D3(BJ), 5 runs (99 to 109 atoms): 1,219 to 3,803 s each on 16 vCPUs (AMD EPYC, Intel Xeon).", "search for low forms with the learned potential PET-MAD and D3(BJ) (103 atoms): 2,153 s on 32 vCPUs (Intel Xeon).", "rev-vdW-DF2 single point in our DFT code, with a search for lower electronic states, 4 runs (99 to 109 atoms): 43 to 76 s each on 16 vCPUs (AMD EPYC, AMD EPYC 9755, Intel Xeon).", "RPBE single point in our DFT code, with a search for lower electronic states, 4 runs (99 to 109 atoms): 21 to 53 s each on 16 vCPUs (AMD EPYC, AMD EPYC 9755).", "HSE06-D3(BJ) single point in our DFT code, with a search for lower electronic states, 2 runs (99 to 103 atoms): 13 to 14 s each on one H200.", "ωB97M-V single point in our DFT code, with a search for lower electronic states, 2 runs (99 to 103 atoms): 22 to 26 s each on one H200.", "HSE06-D3(BJ) single point in our DFT code, with a search for lower electronic states (109 atoms): 13 s on one H100.", "ωB97M-V single point in our DFT code, with a search for lower electronic states (109 atoms): 28 s on one H100.", "search for a molecule's low forms with the learned potential OrbMol-v2, 7 runs (2 to 19 atoms): 11 to 112 s each on 8 vCPUs (AMD EPYC, Intel Xeon).", "r²SCAN+rVV10 relaxation of a molecule in our DFT code, with the learned potential OrbMol-v2 choosing the steps, 8 runs (2 to 20 atoms): 12 to 77 s each on 16 vCPUs (AMD EPYC, Intel Xeon).", "r²SCAN+rVV10 single point of a molecule in our DFT code, with a search for lower electronic states, 6 runs (2 to 15 atoms): 29 to 118 s each on 8 vCPUs (AMD EPYC, AMD EPYC 9755).", "rev-vdW-DF2 single point of a molecule in our DFT code, with a search for lower electronic states, 6 runs (2 to 15 atoms): 18 to 62 s each on 8 vCPUs (AMD EPYC, AMD EPYC 9755).", "RPBE single point of a molecule in our DFT code, with a search for lower electronic states, 6 runs (2 to 15 atoms): 9 to 29 s each on 8 vCPUs (AMD EPYC, AMD EPYC 9755).", "HSE06-D3(BJ) single point of a molecule in our DFT code, with a search for lower electronic states, 4 runs (2 to 10 atoms): 19 to 85 s each on 8 vCPUs (AMD EPYC, AMD EPYC 9755).", "ωB97M-V single point of a molecule in our DFT code, with a search for lower electronic states, 3 runs (2 to 8 atoms): 63 to 66 s each on 8 vCPUs (AMD EPYC).", "a run of our DFT code that needed more memory (10 atoms): 163 s on 8 vCPUs (Intel Xeon).", "ωB97M-V single point of a molecule in our DFT code, with a search for lower electronic states, 2 runs (10 to 20 atoms): 92 to 165 s each on 16 vCPUs (Intel Xeon).", "HSE06-D3(BJ) single point in our DFT code, with a search for lower electronic states (99 atoms): 328 s on 16 vCPUs (Intel Xeon).", "ωB97M-V single point in our DFT code, with a search for lower electronic states (99 atoms): 531 s on 16 vCPUs (Intel Xeon).", "r²SCAN+rVV10 single point of a molecule in our DFT code, with a search for lower electronic states, 2 runs (20 atoms): 68 s each on 16 vCPUs (Intel Xeon).", "rev-vdW-DF2 single point of a molecule in our DFT code, with a search for lower electronic states (20 atoms): 33 s on 16 vCPUs (AMD EPYC).", "RPBE single point of a molecule in our DFT code, with a search for lower electronic states (20 atoms): 18 s on 16 vCPUs (AMD EPYC).", "HSE06-D3(BJ) single point of a molecule in our DFT code, with a search for lower electronic states (20 atoms): 99 s on 16 vCPUs (AMD EPYC 9755).", "HSE06-D3(BJ) single point of a molecule in our DFT code, with a search for lower electronic states, 2 runs (9 to 15 atoms): 10 to 13 s each on one H200.", "ωB97M-V single point of a molecule in our DFT code, with a search for lower electronic states, 2 runs (9 to 15 atoms): 15 to 20 s each on one H200."]}